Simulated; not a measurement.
{"material": "amorphous SiO₂/largely crystalline HfO₂ with an oxide layer of 75% Pm and 25% Ce", "family": "dipole layers between amorphous silica and largely crystalline hafnia", "design": {"dopant": "Ce", "codopant": "Pm", "share": 75}, "added_cations_1e14_per_cm2": {"Ce": 1.81, "Pm": 5.44}, "method": "Learned potentials made this structure. NEP89 quenched the two films, and PET-MAD relaxed them, and then, with every mass set to 25 u, melted the middle of the stack at 5000 K, held it at 3200 K for 4.5 ps, cooled it to 1400 K in 9 ps and then to 100 K, and relaxed it. r²SCAN in our DFT code at 500 eV (PAW, Γ point, dipole correction) then relaxed it for up to 12 steps, towards 0.12 eV/Å. Atoms tagged 0 stayed where the potentials put them, and those tagged 2 moved as one body. The undoped stacks' and crystalline oxides' values were calculated beforehand in our DFT code, with the same PAW files. A threshold shift is the vacuum step of a blank, which is the same stack with a layer of HfO₂, less this stack's. The learned potential is poor for open 4f shells, so it melted La in place of Pm, and only the DFT relaxation tells the two apart. There Pm is trivalent, with its 4f electrons held in the core, so their levels are left out of the gap.", "check_against_measurements": "This method missed its check: for six elements, differences between mean shifts were 0.32 V off, where 0.25 was allowed and predicting no change gives 0.44. That supports a large change's direction, and not its size. The other quantities are unchecked. No measured shift was compared for Ce. No measured shift was compared for Pm.", "limits": "There is no silicon channel, gate metal or fixed charge, and the layer was put at the interface by hand. The potentials have no explicit long-range electrostatics. PET-MAD's energies favour large dipoles more than r²SCAN's do, so it probably exaggerates differences between layers. The slab's free faces can set its gap. The melt's height is fixed by an assumed volume for each oxide, which the added thickness mostly repeats.", "note": "This is one small glass. Its step scatters from glass to glass by 0.6 to 1.2 V, depending on the layer, so only the mean of many is a prediction. A state's shares are as our DFT code divides it among the atoms, and another division would give other shares.", "caution": "Some of these results are doubtful; see the notes after them.", "zero_of_the_shifts": "The blank only adds HfO₂ to HfO₂, which should shift nothing, yet its vacuum step lies 0.26 ± 0.05 V from that of the stack with no layer, for an unknown cause. So the zero of these shifts is unsure by about that much, and those from the blank were mostly more negative than the measured ones.", "threshold_shift_of_all_cells_V": {"mean": -0.546, "standard_error": 0.064, "cells": 127, "mean_from_the_stack_with_no_layer": -0.279}, "r2SCAN": {"vacuum_step_hafnia_less_silica_eV": -1.526, "slab_gap_eV": 1.811, "highest_filled_state_shares": {"O": 0.95, "Si": 0.03, "Hf": 0.0, "Ce": 0.01, "Pm": 0.01}, "lowest_empty_state_shares": {"O": 0.05, "Si": 0.0, "Hf": 0.0, "Ce": 0.94, "Pm": 0.0}, "threshold_shift_V": 0.792, "largest_force_left_eV_per_angstrom": 0.072, "dopants": {"Ce": {"effective_coordination_number": 5.23, "oxygen_bond_angstrom": 2.214, "share_of_its_oxygens_on_Si": 0.25, "share_of_its_oxygens_on_Hf": 0.58}, "Pm": {"effective_coordination_number": 5.5, "oxygen_bond_angstrom": 2.39, "share_of_its_oxygens_on_Si": 0.7, "share_of_its_oxygens_on_Hf": 0.43}}, "Si_O_Si_bridges": 39, "oxygens_on_one_Si": 18, "O_O_bonds": 0}, "structure_from_the_learned_potentials": {"cell_angstrom": [10.5, 10.5, 30.0], "elements": "O O Si O O O O O O O Si O O O Si Si O O Si Si O O Si Si O O Si O Si Si O Si Si Si Si Si O Si Si O Si O Si O O O O O Si O O O O O O Si O O O O O O O Si O O Si O O O O O O Hf Hf Hf O O O Hf O O O O O Hf O O O Hf Hf Hf O O O Hf O O O O O Hf O O O O O O O Hf O O O O Hf O Hf O O Hf Hf O O O Hf O O O O O Hf O Hf Hf Hf Hf O Hf O O O Hf O Hf Ce O O Pm Pm O O O O Ce O Pm O Pm O Pm Pm O O O O", "tags": "101000101101001011110110100000111000111111111010111100001000001000010111221122212111221111121222212112122121221211111212211122222221111211122221111111111111111111111", "positions_angstrom": [[8.54, 8.529, 10.346], [10.096, 2.97, 6.334], [2.837, 9.093, 10.795], [10.276, 7.886, 8.458], [8.275, 9.634, 7.814], [0.673, 5.413, 7.576], [7.102, 2.563, 9.704], [6.567, 9.819, 5.669], [1.048, 6.271, 10.008], [1.841, 8.282, 11.711], [7.968, 6.648, 6.683], [9.394, 1.838, 10.738], [10.433, 0.871, 7.879], [6.603, 4.826, 8.676], [7.15, 4.865, 15.818], [10.237, 1.318, 6.324], [7.329, 2.172, 12.354], [8.647, 2.342, 15.087], [9.664, 2.045, 16.304], [1.58, 5.051, 10.894], [8.426, 7.992, 5.828], [3.542, 2.313, 11.49], [7.729, 1.669, 10.871], [3.906, 7.888, 8.234], [8.52, 5.188, 14.983], [9.047, 0.356, 5.7], [1.273, 0.52, 8.71], [5.052, 3.951, 6.854], [8.095, 9.594, 6.202], [8.754, 8.41, 8.766], [5.315, 4.04, 10.845], [5.096, 9.439, 12.856], [3.961, 3.253, 10.285], [2.573, 0.771, 6.17], [4.541, 2.48, 7.305], [5.128, 10.182, 6.335], [4.644, 8.491, 14.12], [1.37, 2.102, 14.437], [7.711, 9.319, 11.524], [6.304, 8.699, 12.048], [6.816, 4.136, 10.13], [3.862, 9.838, 11.834], [2.168, 5.016, 13.93], [2.85, 4.444, 10.103], [1.776, 5.49, 12.443], [2.347, 10.496, 7.606], [9.892, 3.501, 17.11], [4.578, 6.407, 8.085], [10.413, 2.821, 9.911], [0.398, 3.91, 11.03], [7.903, 4.621, 11.193], [7.287, 0.152, 10.687], [7.896, 7.128, 8.252], [5.435, 1.147, 7.016], [3.135, 2.264, 6.509], [9.962, 4.317, 7.297], [5.364, 0.336, 13.637], [4.354, 2.448, 8.911], [2.32, 7.533, 7.995], [6.473, 6.124, 6.326], [8.878, 5.3, 6.573], [1.109, 0.936, 5.489], [3.901, 8.479, 9.727], [0.96, 6.769, 8.47], [9.624, 3.639, 8.744], [4.681, 8.892, 7.22], [5.628, 5.337, 7.477], [1.257, 2.011, 9.463], [3.78, 10.468, 5.411], [8.72, 9.51, 12.733], [2.925, 1.67, 14.492], [1.663, 10.08, 10.0], [5.806, 5.664, 22.579], [7.061, 2.162, 24.16], [8.792, 3.754, 18.983], [6.1, 2.2, 20.443], [8.529, 5.666, 22.765], [5.807, 2.162, 22.578], [5.769, 0.413, 24.535], [6.107, 9.159, 20.429], [5.767, 7.419, 24.534], [9.901, 7.425, 20.867], [7.442, 4.364, 17.357], [9.736, 5.681, 18.876], [0.514, 3.914, 24.527], [9.645, 7.414, 23.053], [3.734, 4.157, 17.018], [4.727, 7.461, 20.936], [4.667, 3.843, 20.872], [3.442, 0.471, 19.339], [0.853, 9.222, 20.478], [7.063, 9.161, 24.16], [2.018, 0.443, 20.807], [3.281, 2.165, 22.774], [5.809, 9.159, 22.577], [9.644, 3.914, 23.052], [0.515, 0.414, 24.527], [5.158, 0.0, 16.462], [8.531, 9.163, 22.766], [9.951, 0.336, 20.944], [6.099, 6.142, 15.851], [4.393, 7.417, 23.065], [7.222, 0.395, 20.667], [8.21, 7.412, 24.583], [2.956, 3.914, 24.587], [4.007, 7.509, 16.773], [5.768, 3.916, 24.535], [1.965, 3.991, 20.608], [8.208, 3.914, 24.579], [1.806, 9.163, 24.16], [9.916, 3.962, 20.849], [0.514, 7.414, 24.527], [1.632, 9.455, 14.591], [1.887, 7.418, 20.591], [5.915, 5.647, 20.528], [0.469, 1.626, 13.198], [0.926, 2.215, 20.514], [0.557, 5.658, 22.571], [7.147, 7.232, 20.155], [1.807, 5.662, 24.159], [7.062, 5.664, 24.16], [10.024, 9.236, 18.939], [4.842, 2.113, 18.844], [7.205, 4.1, 20.316], [9.644, 0.415, 23.054], [3.279, 9.167, 22.774], [2.955, 0.415, 24.589], [3.279, 5.666, 22.773], [0.554, 2.162, 22.572], [8.21, 0.413, 24.582], [4.395, 0.415, 23.066], [9.989, 2.089, 19.162], [4.08, 5.645, 15.869], [8.797, 7.628, 19.029], [8.747, 0.413, 19.219], [4.395, 3.917, 23.063], [7.471, 2.095, 18.877], [3.394, 3.916, 19.025], [1.983, 5.6, 18.667], [0.556, 9.159, 22.572], [8.527, 2.163, 22.766], [1.808, 2.164, 24.159], [2.953, 7.414, 24.588], [0.733, 5.661, 20.402], [3.383, 9.963, 15.255], [2.008, 6.047, 15.188], [4.71, 0.454, 20.929], [4.979, 2.574, 13.183], [6.474, 1.949, 16.719], [7.45, 9.267, 18.708], [1.159, 3.78, 14.356], [6.21, 3.7, 15.134], [0.67, 1.611, 15.84], [3.357, 7.46, 18.952], [3.748, 4.677, 14.045], [10.301, 5.712, 16.456], [2.31, 2.128, 18.909], [0.428, 9.847, 12.6], [4.714, 5.62, 18.965], [9.039, 3.554, 13.059], [6.326, 8.419, 16.598], [8.594, 7.299, 17.081], [4.816, 9.298, 18.932], [8.849, 0.878, 17.13], [2.221, 9.403, 18.806]]}, "structure_after_r2SCAN": {"cell_angstrom": [10.5, 10.5, 30.0], "elements": "O O Si O O O O O O O Si O O O Si Si O O Si Si O O Si Si O O Si O Si Si O Si Si Si Si Si O Si Si O Si O Si O O O O O Si O O O O O O Si O O O O O O O Si O O Si O O O O O O Hf Hf Hf O O O Hf O O O O O Hf O O O Hf Hf Hf O O O Hf O O O O O Hf O O O O O O O Hf O O O O Hf O Hf O O Hf Hf O O O Hf O O O O O Hf O Hf Hf Hf Hf O Hf O O O Hf O Hf Ce O O Pm Pm O O O O Ce O Pm O Pm O Pm Pm O O O O", "tags": "101000101101001011110110100000111000111111111010111100001000001000010111221122212111221111121222212112122121221211111212211122222221111211122221111111111111111111111", "positions_angstrom": [[8.576, 8.52, 10.345], [10.096, 2.97, 6.334], [2.824, 9.101, 10.79], [10.276, 7.886, 8.458], [8.275, 9.634, 7.814], [0.673, 5.413, 7.576], [7.134, 2.584, 9.701], [6.567, 9.819, 5.669], [1.056, 6.289, 9.998], [1.808, 8.324, 11.713], [7.968, 6.648, 6.683], [9.443, 1.914, 10.763], [10.433, 0.871, 7.879], [6.603, 4.826, 8.676], [7.324, 4.961, 15.563], [10.237, 1.318, 6.324], [7.391, 2.253, 12.341], [8.86, 2.44, 14.88], [9.915, 2.171, 16.067], [1.642, 5.076, 10.84], [8.426, 7.992, 5.828], [3.573, 2.364, 11.512], [7.788, 1.714, 10.87], [3.906, 7.888, 8.234], [8.677, 5.247, 14.664], [9.047, 0.356, 5.7], [1.273, 0.52, 8.71], [5.052, 3.951, 6.854], [8.095, 9.594, 6.202], [8.754, 8.41, 8.766], [5.347, 4.042, 10.851], [5.173, 9.52, 12.768], [3.982, 3.261, 10.279], [2.573, 0.771, 6.17], [4.541, 2.48, 7.305], [5.128, 10.182, 6.335], [4.817, 8.619, 14.099], [1.585, 2.196, 14.228], [7.821, 9.355, 11.522], [6.386, 8.765, 11.997], [6.844, 4.155, 10.123], [3.879, 9.823, 11.81], [2.295, 5.104, 13.811], [2.887, 4.456, 10.032], [1.895, 5.592, 12.342], [2.347, 10.496, 7.606], [10.146, 3.63, 16.84], [4.578, 6.407, 8.085], [10.464, 2.85, 9.892], [0.455, 3.943, 11.015], [7.94, 4.662, 11.162], [7.41, 0.189, 10.687], [7.896, 7.128, 8.252], [5.435, 1.147, 7.016], [3.135, 2.264, 6.509], [9.962, 4.317, 7.297], [5.401, 0.47, 13.456], [4.354, 2.448, 8.911], [2.32, 7.533, 7.995], [6.473, 6.124, 6.326], [8.878, 5.3, 6.573], [1.109, 0.936, 5.489], [3.881, 8.467, 9.73], [0.96, 6.769, 8.47], [9.624, 3.639, 8.744], [4.681, 8.892, 7.22], [5.628, 5.337, 7.477], [1.289, 2.035, 9.421], [3.78, 10.468, 5.411], [8.844, 9.541, 12.724], [3.16, 1.862, 14.377], [1.666, 10.106, 10.008], [6.168, 5.851, 22.307], [7.423, 2.349, 23.888], [9.107, 3.93, 18.722], [6.424, 2.378, 20.157], [8.891, 5.854, 22.493], [6.169, 2.35, 22.306], [6.131, 0.601, 24.263], [6.446, 9.324, 20.153], [6.129, 7.606, 24.262], [10.218, 7.599, 20.576], [7.737, 4.542, 17.094], [10.071, 5.858, 18.541], [0.876, 4.102, 24.254], [10.007, 7.602, 22.781], [3.983, 4.356, 16.792], [5.079, 7.64, 20.675], [5.006, 4.023, 20.606], [3.776, 0.651, 19.083], [1.177, 9.409, 20.195], [7.425, 9.348, 23.888], [2.357, 0.622, 20.546], [3.643, 2.352, 22.502], [6.171, 9.347, 22.305], [10.006, 4.102, 22.78], [0.877, 0.601, 24.255], [5.584, 0.138, 16.245], [8.893, 9.351, 22.494], [10.292, 0.512, 20.672], [6.296, 6.251, 15.576], [4.755, 7.604, 22.792], [7.551, 0.568, 20.399], [8.572, 7.6, 24.311], [3.318, 4.102, 24.314], [4.276, 7.681, 16.592], [6.13, 4.104, 24.263], [2.29, 4.166, 20.365], [8.57, 4.102, 24.307], [2.168, 9.351, 23.888], [10.247, 4.164, 20.572], [0.876, 7.602, 24.255], [1.868, 9.663, 14.518], [2.203, 7.618, 20.363], [6.262, 5.82, 20.254], [0.718, 1.644, 13.002], [1.259, 2.392, 20.238], [0.919, 5.846, 22.298], [7.484, 7.395, 19.858], [2.169, 5.85, 23.887], [7.424, 5.852, 23.888], [10.342, 9.403, 18.652], [5.177, 2.278, 18.555], [7.535, 4.272, 20.053], [10.006, 0.603, 22.782], [3.641, 9.354, 22.502], [3.317, 0.602, 24.317], [3.641, 5.853, 22.501], [0.916, 2.35, 22.3], [8.572, 0.6, 24.31], [4.757, 0.603, 22.794], [10.304, 2.264, 18.908], [4.266, 5.839, 15.647], [9.113, 7.799, 18.708], [9.065, 0.578, 18.962], [4.757, 4.104, 22.791], [7.795, 2.272, 18.613], [3.717, 4.105, 18.786], [2.347, 5.793, 18.48], [0.918, 9.347, 22.3], [8.889, 2.351, 22.494], [2.17, 2.351, 23.886], [3.315, 7.602, 24.316], [1.056, 5.85, 20.128], [3.629, 10.196, 15.165], [2.085, 6.132, 15.061], [5.048, 0.634, 20.656], [5.102, 2.706, 13.091], [6.862, 2.034, 16.486], [7.757, 9.429, 18.436], [1.285, 3.852, 14.162], [6.403, 3.738, 14.966], [0.9, 1.695, 15.632], [3.677, 7.63, 18.745], [3.885, 4.794, 13.887], [10.36, 5.8, 16.13], [2.641, 2.308, 18.657], [0.534, 9.895, 12.671], [5.066, 5.802, 18.698], [9.15, 3.61, 12.879], [6.507, 8.523, 16.44], [8.79, 7.447, 16.777], [5.143, 9.446, 18.666], [9.106, 1.012, 16.897], [2.548, 9.594, 18.543]]}, "notes_on_the_results": {"known_limit": "Where our DFT code holds a lanthanide's 4f shell in the core, it uses pslibrary's PAW files with an added f projector. That projector was set by agreement with VASP, so a repeat in VASP isn't wholly independent. "}, "run_times": ["melt and quench of 2 cells with the learned potential PET-MAD, 64 runs (165 atoms): 2,588 to 6,067 s each on 4 vCPUs (AMD EPYC, Intel Xeon).", "r²SCAN relaxation in our DFT code, 128 runs (165 atoms): 529 to 2,604 s each on 16 vCPUs (AMD EPYC, Intel Xeon).", "HSE06 single point in our DFT code, 4 runs (165 atoms): 817 to 1,322 s each on 16 vCPUs (AMD EPYC, Intel Xeon)."]}